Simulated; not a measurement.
{"formula": "RaWF6", "space_group": "C2/m", "property": "refractive index and optical absorption", "method": {"name": "r²SCAN+U by independent particles, moved to HSE06's gap, without excitons, local fields, phonons or spin–orbit coupling", "program": "dft", "known_error": "We have no test on magnets, and in our tests on 54 other crystals with direct gaps over 1.2 eV, it missed the refractive index measured below the gap by 3% on average."}, "notes": ["In a magnet one shift for all transitions is crude, and those within an ion's own shell, which colour many such crystals, are missing. If p, d or f levels of W form a band edge, spin–orbit coupling mixes them, which can brighten a weak or forbidden transition, though not one that parity forbids, and can shrink the spread between polarisations.", "Spin–orbit coupling, which is left out, may change the gap and this spectrum.", "The onsets share the error of HSE06's gap. In our one test on a magnet of a 4d or 5d metal HSE06's gap was about 2 eV wider than the measured one, and in 44 magnetic insulators of 3d metals it missed by 0.7 eV on average.", "Coordinates of k are in the reciprocal axes of the conventional cell.", "The remaining notes are on the crystal's structure and ground state.", "Rough estimates, from structures that learned potentials relaxed, put some other structures of this formula higher, and DFT didn't calculate them.", "Nearly all the compounds of Ra from which the hull is built are copies of like elements' compounds, so a missing competing phase is likelier than usual.", "The gap in r²SCAN+U may be too narrow, but a U on Mo or W can also open a gap in a crystal that is really a metal.", "The magnetic orders were compared without spin–orbit coupling, which is strong on W, and can change which is lowest.", "r²SCAN+U can choose the wrong magnetic order, or give one to a crystal that really has none.", "With a U, an order of the d orbitals can distort a crystal far more than it really does."], "caution": "Some of these results are doubtful; see the notes after them.", "values": {"refractive_index_at_long_wavelengths": 1.61, "electronic_permittivity": 2.61, "refractive_index_at_589_nm": 1.63, "refractive_index_at_589_nm_by_polarisation": {"at 36° from a": 1.61, "along b": 1.63, "at 48° from c": 1.66}, "birefringence_at_long_wavelengths": 0.046, "birefringence_at_589_nm": 0.05, "abbe_number": null, "onset_of_direct_absorption_at_1_per_μm_eV": 5.7, "onset_above_band_gap_eV": 3.49, "onset_of_direct_absorption_at_10_per_μm_eV": 6.66, "direct_absorption_at_589_nm_per_μm": 0, "efficiency_of_an_ideal_solar_cell_0.5_μm_thick_by_direct_absorption_percent": 1.1}, "structure": {"cell": {"a": 6.851, "b": 7.748, "c": 4.894, "beta": 101.12}, "sites": [["Ra", "2a", 0, 0, 0], ["W", "2d", 0, 0.5, 0.5], ["F", "4i", 0.2164, 0, 0.5663], ["F", "8j", 0.1045, 0.3256, 0.7786]], "relaxed_in": "r²SCAN+U (U = 3 eV on W)", "starting_structure": "a guess, made by putting other elements into another crystal's structure, with its cell estimated from like compounds, by learned potentials and a fit to DFT's volumes"}, "ground_state": {"method": "r²SCAN+U", "program": "dft", "energy_above_hull_meV_per_atom": 0, "magnetic_order": "ferromagnetic", "kind_of_order_is_decided_in_this_method": false}, "notes_on_the_results": {"notes": ["Every transition is moved down by 0.23 eV, which makes the least direct gap 2.25 eV, as in HSE06. The band gap in HSE06 is 2.21 eV, and without phonons nothing is absorbed between the two.", "The transition across r²SCAN+U's least direct gap, at a point near k = (0, 0.49, 0.5), is forbidden or nearly so: its Kane energy 2|p|²/m is under 0.01 eV. No transition at that point up to 3.0 eV higher has a mean Kane energy of 1 eV.", "Direct absorption that is under 1 per μm, but can still matter in a thick piece, begins at the least direct gap of 2.25 eV.", "Some polarisation reaches 1 per μm at 2.31 eV, but from 2.34 to 5.67 eV none does, and only at 5.91 eV do they all. The first polarisation lies along b and the last at 32° from c, 90° apart. In between, the strongest absorption falls back to 0.00 per μm, at 2.56 eV.", "Up to 9 eV, the mean ε₂, smoothed by 0.1 eV, has peaks of 1.5 at 6.8 eV, 1.9 at 7.8 eV and 1.3 at 8.7 eV.", "The mean index rises by 0.0060 from 656 to 486 nm, for an Abbe number of 105.2, which doesn't count, since the crystal absorbs at or near those wavelengths.", "Sunlight (AM1.5G) offers 10.4 mA/cm² above the band gap of 2.21 eV, of which a film 500 nm thick on a mirror, with no reflection at its front, absorbs 0.6. With only the radiative loss of a perfect absorber with that gap, a film's efficiency would be 1.1%.", "A weaker band lies below the main absorption, and the onset at 1 per μm may be either's.", "The remaining notes are on the crystal's structure and ground state.", "The crystal's relaxation began in space group R-3m with 8 atoms in the primitive cell, and didn't keep that symmetry.", "The magnetic order is undecided, since the lowest states are too close to rank with confidence."]}, "run_times": {"this_property": ["HSE06 single point with band energies, 2 runs (8 atoms, 60 k-points, bands at 9 k-points, spin-polarised): 37 to 49 s each on 16 vCPUs (Intel Xeon).", "PBEsol+U single point, 2 runs (8 atoms, 3×3×3 k-mesh, spin-polarised): 4 s each on 4 vCPUs (AMD EPYC).", "PBEsol+U search for the lowest filling of the orbitals (8 atoms, 3×3×3 k-mesh, spin-polarised, light settings): 20 s on 4 vCPUs (Intel Xeon).", "r²SCAN+U single point with independent-particle optics, 2 runs (8 atoms, 324 k-points, spin-polarised): 28 s (1 k-point for the optics, 23 empty bands) and 3.5 min (37 empty bands, k·p interpolation between the k-points) on 16 vCPUs (Intel Xeon).", "Together these used 88 vCPU-minutes."]}}